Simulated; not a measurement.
{"property": "binding of a point defect to a dislocation", "host": "InP", "host_structure": "zinc-blende", "dislocation": "90° Shockley partial", "burgers_vector": "1/6⟨112⟩, 2.41 Å long", "line": "⟨110⟩", "glide_plane": "{111}", "core": "In core", "form": "glide set, with the double-period reconstruction", "defect": "P in place of In", "series": ["Substitutes for In, and its vacancy, at the 90° Shockley partial (In core; double period) in InP, by defect", "P in place of In at the dislocations of InP, by dislocation"], "definition": "The defect's energy in the perfect crystal less that at its best place found at the core, each over the same cell without it, so that a positive value means attraction. The defect is defined by the atoms added and removed, and may take any shape. The main value has the Fermi level 64% of the way up each method's own gap, which is about as near to the middle as the clean cores stay neutral in HSE06, and on each side the charge that HSE06 makes stable there, among those found. The cores' own bands keep their filling.", "cell": "A periodic cell of 576 atoms, 16.7 Å long along the line, has two straight dislocations of opposite sign, joined by a ribbon of intrinsic stacking fault. Each lies 20 Å from the nearest other, and the cell was strained to cancel its mean stress, except along the line. The two cores are chemically unlike, and can carry opposite charges, which shifts each one's electrostatic potential. One dislocation takes the defect.", "method": "Plane-wave PAW DFT in our DFT code, at 0 K, with no vibrations or spin–orbit coupling. Every run has a cutoff of 330 eV (the middle of its fade, and below the program's default for many elements) and Gaussian smearing of 0.01 eV. r²SCAN relaxed the structures, at its own lattice. The values in HSE06 and a dielectric-dependent r²SCAN hybrid (10.3% exact exchange, which is 1/ε∞ in r²SCAN) are single points on those. Each supercell's energy follows our DFT code's search for lower electronic states, magnetic ones included. The reference is a perfect supercell of 576 atoms with the same length along the line. Forces are under 0.02 eV/Å, at the k-point (¼, ¼, ¼). Charged cells have Kumagai and Oba's correction, with r²SCAN's static permittivity (a mean of 12.7), and the two cells are aligned by the potential at the atoms farthest from the cores. A charge counts only where our own test finds its carriers bound to the defect, and not spread through the cell or along a core. A carrier that only a hybrid's own relaxation would trap is missed.", "search": "At the core the learned potential PET-MAD made 64 relaxations, from unlike sites and from random leaps. At each charge of the main search another learned potential relaxed 44 starts. DFT relaxed 32 structures: the lowest of those and some sites picked for their strain or bonding, and at other charges its own lowest and some with a bond opened. The perfect crystal was searched likewise, with 12 in DFT.", "known_errors": "This kind of calculation missed its small check against measurements. In Si, r²SCAN binds neutral O 44% and neutral B 90% more strongly than measured, and neutral Au 53% more weakly, though measurements average over sites. A weaker check of sites, mostly against images of nitride alloys, passed with 9 of 10: in eight cases in GaN, AlN and diamond (four from one experiment) r²SCAN puts the solute on the observed side of the core, as its size alone would, and in GaN it picks the dislocation that gathers more Al, but not the one that gathers more Mg. Binding energies in other hosts, and the charge levels, are unchecked. In 15 repeats, a cell with 1.8 times the atoms changed r²SCAN's binding by 0.025 eV (3%) on average, and by up to 0.08 eV (20%) for a charged dopant in GaAs. In 5, a longer line changed it by 0.016 eV (1%) on average. In 29 random cases, two searches from different seeds, one twice as wide and neither with exchanges of atoms, gave main values within 0.05 eV in 25. For a vacancy and an interstitial in SiC they differed by 0.6 and 0.7 eV (19 and 66%). In 6 cases the energy at some charge differed by over 0.1 eV, so the other charges and the levels are less sure. On 67 bindings in 14 semiconductors, r²SCAN in VASP differed by 0.024 eV (2%) on average, and at most by 0.18 eV (43%), for Cu in InP. That leaves out five in which VASP ended in another spin state, and those in which it gave no value. In 58 tests of r²SCAN, PBEsol and RPBE on small cells, these settings gave forces within 0.5% of those at 600 eV with the default cores.", "doubts": ["A charged defect's binding here includes the electrostatic potential of a charged line, which depends on the distance to the other core, and in a real crystal on its screening."], "charge": {"at_the_core": 2, "in_the_perfect_crystal": 2}, "binding_energy_eV": {"r²SCAN": 1.94, "HSE06": 2.02, "dielectric-dependent r²SCAN hybrid": 2.03}, "agreement": "All find attraction. They span 0.09 eV, or 5% of their mean size.", "by_charge": {"+3": {"r²SCAN at the core": "3 P at 2.23–2.29 Å, 1.0 μB, but not stable while the clean core is neutral, so the core itself may hold these carriers", "r²SCAN in the perfect crystal": "not calculated"}, "+2": {"r²SCAN at the core": "3 P at 2.24–2.28 Å, 0.0 μB", "r²SCAN in the perfect crystal": "4 P at 2.25–2.26 Å, 0.0 μB", "binding_eV": {"r²SCAN": 1.94, "HSE06": 2.02}}, "+1": {"r²SCAN at the core": "3 P + 1 In at 2.22–2.75 Å, 1.0 μB", "r²SCAN in the perfect crystal": "4 P at 2.34–2.37 Å, 1.0 μB", "binding_eV": {"r²SCAN": 1.73, "HSE06": 1.8}}, "0": {"r²SCAN at the core": "2 P + 1 In at 2.21–2.61 Å, 0.0 μB", "r²SCAN in the perfect crystal": "3 P at 2.25 Å, 0.0 μB", "binding_eV": {"r²SCAN": 1.62, "HSE06": 1.69}}, "−2": {"r²SCAN at the core": "changes the other dislocation's bonds, probably by passing carriers to it", "r²SCAN in the perfect crystal": "leaves electrons in a band"}}, "charge_levels": {"about": "Transitions between the charges that count, in eV above the perfect crystal's valence edge, so with no shallow, hydrogen-like ones. HSE06 has only the charges that r²SCAN makes stable, or nearly so, in or near its gap, at the core or in the crystal. The core's are given only within the window in which the clean core stays neutral, as judged by the clean array's bands and by opening a bond to trap two carriers.", "r²SCAN": {"crystal's_gap": 1.03, "in_the_perfect_crystal": {"+2/+1": 0.7, "+1/0": 0.82}, "window": [0.54, 1.03], "at_the_core": {"+2/+1": 0.91, "+1/0": 0.93}, "binding_eV_with_the_Fermi_level_at_the_window's_ends": [1.94, 1.62]}, "HSE06": {"crystal's_gap": 1.36, "in_the_perfect_crystal": {"+2/+1": 1.0, "+1/0": 1.05}, "window": [0.82, 1.35], "at_the_core": {"+2/0": 1.19}, "binding_eV_with_the_Fermi_level_at_the_window's_ends": [2.02, 1.69]}}, "by_place": {"about": "r²SCAN's binding at each unlike place that it relaxed, with the charge 0 there and in the perfect crystal. It leaves out 2 where the defect didn't hold that charge or the other dislocation changed, which may be lower.", "columns": ["x from the core's middle (Å)", "y", "the clean site's volume (% over the crystal's)", "nearest atoms", "binding (eV)"], "rows": [[-3.2, 1.1, 7.6, "2 P + 1 In at 2.21–2.61 Å", 1.62], [2.6, 1.1, 8.8, "2 P + 1 In at 2.22–2.61 Å", 1.55], [2.3, 1.4, 8.8, "2 P at 2.21–2.27 Å", 0.83], [-1.5, 4.6, -4.2, "3 P at 2.23–2.25 Å", 0.62], [9.3, -9.6, 0.0, "4 P at 2.31–2.81 Å", 0.0, "between the dislocations"]]}, "structures_in_r²SCAN": {"about": "Of the main states. Atoms are given in Å from the guest, with z along the line, and at the core y normal to {111}. The crystal's nearest neighbours are 2.56 Å apart. A Löwdin charge depends on its basis, and suits only a comparison of the two places.", "clean_core": {"period_ang": 8.35, "in_8.35_ang_of_line": {"rings_of_3_4_5_or_7_atoms": {"5": 4, "7": 8}, "atoms_without_their_four_usual_neighbours": {"In bonded to 1 In and 3 P": 4}}, "shortest_and_longest_bonds_ang": {"In–P": [2.5, 2.69], "In–In": [2.79, 2.79]}, "least_and_greatest_bond_angle_deg": [94, 139]}, "at_the_core": {"ang_from_the_core's_middle": 3.1, "side": "the extra half-plane's (compressed)", "clean_site's_Voronoi_volume_percent_over_the_crystal's": 8.8, "clean_site's_neighbours": {"In": 1, "P": 3}, "electron's_potential_energy_at_the_clean_site_over_the_far_atoms'_eV": 0.67, "nearest_atoms": "3 P at 2.24–2.28 Å", "ang_off_its_site": 0.15, "host_atoms_that_moved_over_0.3_bonds": 0, "Lowdin_charge_e": 0.19, "moment_added_to_the_cell_muB": 0.0, "charge_correction_eV": 0.22, "atoms": ["P 0.00 0.00 0.00", "P 0.35 2.21 -0.12", "P 1.11 -0.90 1.73", "P 0.97 -0.89 -1.87", "In -2.91 -0.02 1.55", "In -0.85 3.24 1.95", "In -0.86 3.15 -2.25", "In 0.53 -3.51 1.87", "In 0.05 -0.15 4.04", "In 3.59 -0.14 1.92", "In 3.51 -0.15 -2.14", "In 0.52 -3.52 -2.11", "P -3.98 -1.05 -0.45", "In 2.74 3.21 -0.12", "In 0.02 -0.19 -4.23", "P -3.25 2.45 1.88", "P -2.30 -1.09 3.77"]}, "in_the_perfect_crystal": {"nearest_atoms": "4 P at 2.25–2.26 Å", "ang_off_its_site": 0.0, "host_atoms_that_moved_over_0.3_bonds": 0, "Lowdin_charge_e": 0.51, "moment_added_to_the_cell_muB": 0.0, "charge_correction_eV": 0.22, "atoms": ["P 0.00 0.00 0.00", "P 0.00 2.25 0.00", "P -2.13 -0.75 0.00", "P 1.06 -0.75 -1.85", "P 1.06 -0.75 1.85", "In -1.22 3.34 -2.11", "In -3.56 0.04 -2.11", "In 3.61 0.04 -2.03", "In 3.61 0.04 2.03", "In 2.44 3.34 0.00", "In -3.56 0.04 2.12", "In 1.17 -3.42 2.03", "In -1.22 3.34 2.12", "In 1.17 -3.42 -2.02", "In -2.34 -3.42 0.00", "In -0.05 0.04 -4.15", "In -0.05 0.04 4.16"]}}, "run_times": ["r²SCAN relaxation of the host alone in the dipole's cell, with a search for lower electronic states, in our DFT code (576 atoms): 53 s on one H100.", "a search of a defect's sites and shapes, with the learned potential PET-MAD, 2 runs (576 atoms): 280 to 404 s each on 16 vCPUs (AMD EPYC).", "r²SCAN relaxation of the defect in the dipole's cell, with a search for lower electronic states, in our DFT code, 32 runs (576 atoms): 53 to 370 s each on one H100.", "relaxations with a learned potential, and not DFT, 9 runs (576 atoms): 4 to 13 s each on one shared H100.", "HSE06 single point of the defect in the dipole's cell, with a search for lower electronic states, in our DFT code, 4 runs (576 atoms): 120 to 135 s each on one H100.", "HSE06 single point of the host alone in the dipole's cell, with a search for lower electronic states, in our DFT code (576 atoms): 114 s on one H100.", "r²SCAN relaxation of carriers that the clean core traps, in the dipole's cell, with a search for lower electronic states, in our DFT code (576 atoms): 54 s on one H100.", "HSE06 single point of carriers that the clean core traps, in the dipole's cell, with a search for lower electronic states, in our DFT code (576 atoms): 113 s on one H200.", "r²SCAN relaxation of carriers that the clean core traps, in the dipole's cell, with a search for lower electronic states, in our DFT code (576 atoms): 85 s on one H200.", "dielectric-dependent r²SCAN hybrid single point of the defect in the dipole's cell, with a search for lower electronic states, in our DFT code (576 atoms): 156 s on one H100.", "dielectric-dependent r²SCAN hybrid single point of the host alone in the dipole's cell, with a search for lower electronic states, in our DFT code (576 atoms): 139 s on one H200.", "r²SCAN relaxation of the host alone in the perfect supercell, with a search for lower electronic states, in our DFT code (576 atoms): 46 s on one H100.", "r²SCAN relaxation of the defect in the perfect supercell, with a search for lower electronic states, in our DFT code, 12 runs (576 atoms): 49 to 137 s each on one H100.", "HSE06 single point of the defect in the perfect supercell, with a search for lower electronic states, in our DFT code, 3 runs (576 atoms): 130 to 138 s each on one H100.", "HSE06 single point of the host alone in the perfect supercell, with a search for lower electronic states, in our DFT code (576 atoms): 111 s on one H200.", "dielectric-dependent r²SCAN hybrid single point of the defect in the perfect supercell, with a search for lower electronic states, in our DFT code (576 atoms): 163 s on one H100.", "dielectric-dependent r²SCAN hybrid single point of the host alone in the perfect supercell, with a search for lower electronic states, in our DFT code (576 atoms): 148 s on one H200."]}